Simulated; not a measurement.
{"formula": "Mg6PtAu2", "space_group": "Immm", "property": "orbital make-up of the electronic states", "method": {"name": "r²SCAN, with Löwdin's projections of the states", "program": "our DFT code", "known_error": "In our tests on 61 crystals, our DFT code and VASP agreed within 0.05 eV on a centre and 1 point on a share nine times in ten, but another choice of orbitals often changes a share by 10 to 60% of itself, and typically moves a centre by 0.1 eV, or by 0.3 for an early metal's d and 0.7 for a metal's p."}, "notes": ["Our DFT code projects the states on free atoms' orbitals, made orthogonal by Löwdin's method, and our own script averages over energy, so counts and shares are approximate.", "A shell's centre is the mean energy of the middle 80% of its filled states, over all its element's atoms, and its marks are the means around their 10% and 90% points. Its count includes its share of the bonds, so a formally empty shell has one too.", "Energies are from the Fermi level, and states are counted down to −12 eV. A shell may have gaps between its marks, so its centre is a mean and needn't be a level. Weight in a distant band can pull a mark far out, and the centre too.", "Densities of states are of both spins, and are converged to about 5%, except beside narrow peaks and in dips. Those at the Fermi level are averaged over about 0.1 eV, so beside a steep edge they take in its tail.", "These states are calculated without spin–orbit coupling, which would split Au 5d and Pt 5d."], "caution": "Some of these results are doubtful; see the notes after them.", "structure": {"cell": {"a": 4.477, "b": 6.363, "c": 13.424}, "sites": [["Mg", "4g", 0, 0.2397, 0], ["Mg", "8l", 0, 0.2548, 0.3374], ["Pt", "2b", 0, 0.5, 0.5], ["Au", "4j", 0.5, 0, 0.3332]], "relaxed_in": "r²SCAN", "starting_structure": "a calculated one from the Alexandria database"}, "values": {"filled_shells": {"Pt 5d": {"electrons_per_atom": 9.6, "centre_eV": -3.35, "lower_mark_eV": -3.8, "upper_mark_eV": -2.7}, "Au 5d": {"electrons_per_atom": 9.9, "centre_eV": -5.25, "lower_mark_eV": -5.7, "upper_mark_eV": -4.9}}, "states_at_the_fermi_level_per_eV_per_atom": 0.43, "mean_states_per_eV_per_atom_in_ranges_from_the_fermi_level": {"−1.5 to 0 eV": 0.29, "−0.3 to 0 eV": 0.35, "0 to 0.3 eV": 0.44, "0 to 1.5 eV": 0.42}, "shares_at_the_fermi_level_percent": {"Pt 5d": 3, "Au 5d": 2, "the rest": 95}, "states_at_the_fermi_level_per_eV_per_atom_of_its_element": {"Pt 5d": 0.13, "Au 5d": 0.034}}, "ground_state": {"method": "r²SCAN", "program": "our DFT code", "energy_above_hull_meV_per_atom": 72, "magnetic_order": "none"}, "notes_on_the_results": {"notes": ["Within 1.5 eV of the Fermi level the density of states, per eV and atom and averaged over about 0.1 eV, is highest (0.46) at +0.20 eV. Within 1.5 eV of the Fermi level it is lowest (0.21) at the lower end of that range.", "The rest of the states lies in shells that aren't named, such as most elements' outer s, or in no orbital, as between the atoms. At the Fermi level it is so large that the named shells are a poor description. Most metals' empty p shells aren't projected on, so their neighbours' counts and shares take in part of that weight.", "The remaining notes are on the crystal's structure and ground state.", "Another structure of this formula, one built by analogy with a form of Mg₆PtTl₂, in space group P-62m, lies 70 meV per atom below the crystal."]}, "run_times": {"this_property": ["Our DFT code, r²SCAN single point with density of states (9 atoms, 9×9×9 k-mesh, 16×16×16 k-mesh for the density of states): 43 s on 16 vCPUs (Intel Xeon)."]}}